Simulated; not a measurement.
{"formula": "Sc4GeSe3", "space_group": "Cmmm", "property": "Bader charges", "method": {"name": "r²SCAN, with Bader's analysis of the density", "program": "our DFT code", "known_error": "In our tests on over 100 crystals, our DFT code's and VASP's mean charges of an element differed by 0.01 e in the median, and by about 0.3 e at most, in perchlorates, where our DFT code's match a calculation with all the electrons."}, "notes": ["A Bader charge is not an oxidation state: in a salt it's usually smaller, and in an alloy it also counts how the atoms share the space.", "Our own script averages the atoms' charges, and gives any maximum of the density on a bond between two like atoms of a non-metal or metalloid to those atoms.", "Electrons between the atoms, as in an electride, count as an atom's unless the density has a maximum there."], "values": {"mean_charges_e": {"Sc": 1.61, "Ge": -1.98, "Se": -1.49}, "mean_basin_volumes_Å3": {"Sc": 11.5, "Ge": 30.2, "Se": 29.6}}, "structure": {"cell": {"a": 7.773, "b": 10.978, "c": 3.868}, "sites": [["Sc", "4g", 0.2623, 0, 0], ["Sc", "4j", 0, 0.2583, 0.5], ["Ge", "2c", 0.5, 0, 0.5], ["Se", "2d", 0, 0, 0.5], ["Se", "4e", 0.25, 0.25, 0]], "relaxed_in": "r²SCAN", "starting_structure": "a calculated one from the Alexandria database"}, "ground_state": {"method": "r²SCAN", "program": "our DFT code", "energy_above_hull_meV_per_atom": 1, "magnetic_order": "none"}, "run_times": {"this_property": ["Our DFT code, r²SCAN single point with Bader charges (8 atoms, 600 k-points): 27 s on 4 vCPUs (AMD EPYC)."]}}